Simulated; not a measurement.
{"formula": "CrHfF6", "space_group": "I4/mmm", "property": "band gap", "method": {"name": "HSE06, without phonons or spin–orbit coupling, but for the values that name the coupling", "program": "our DFT code", "known_error": "In our tests on 44 magnetic insulators of 3d metals, HSE06 missed the measured gap, mostly an edge of absorption, by 0.7 eV on average, and was usually too wide."}, "notes": ["Whether the gap is direct is judged in the zone of the magnetic cell, which is twice as large as the crystal's primitive cell and folds its bands.", "Excitations within a partly filled d shell can absorb light far below this gap.", "That is with the moments along c, and is only an estimate, since a magnet's band edges may be other states in the two methods.", "The remaining notes are on the crystal's structure and ground state.", "r²SCAN+U can choose the wrong magnetic order, or give one to a crystal that really has none.", "With a U, an order of the d orbitals can distort a crystal far more than it really does."], "caution": "The crystal's structure or ground state is in some doubt; see the notes after the results.", "values": {"band_gap_eV": 3.89, "gap_type": "indirect", "least_direct_gap_eV": 3.98, "band_gap_with_spin_orbit_eV": 3.89, "sizes_of_the_largest_moments_within_atomic_spheres_μB": {"Cr": 3.18}}, "structure": {"cell": {"a": 5.682, "c": 8.569}, "sites": [["Cr", "2a", 0, 0, 0], ["Hf", "2b", 0, 0, 0.5], ["F", "4e", 0, 0, 0.2693], ["F", "8h", 0.2495, 0.2495, 0]], "relaxed_in": "r²SCAN+U (U = 1 eV on Cr)", "starting_structure": "a guess, made by putting other elements into another crystal's structure, and relaxing or resizing it with learned potentials"}, "ground_state": {"method": "r²SCAN+U", "program": "our DFT code", "energy_above_hull_meV_per_atom": 34, "band_gap_eV": 1.79, "band_gap_with_spin_orbit_eV": 1.79, "magnetic_order": "antiferromagnetic"}, "repeats": [{"of": "a hybrid functional", "report": ["VASP repeated HSE06 on the ground state's structure, at the same band edges, and found a gap of 3.91 eV. It ran on a coarse k-mesh. Its gap is corrected by the change in our DFT code's from that mesh to a finer one, which is under 0.01 eV and is included in that figure.", "Moments in HSE06: Cr 3.18 (3.17 before) μB, with a net moment of 0.00 μB per formula unit."], "run_times": {"this_calculation": ["Our DFT code, HSE06 single point with band energies (16 atoms, 4 k-points, bands at 3 k-points, spin-polarised): 11 s on 16 vCPUs (AMD EPYC)."]}}], "notes_on_the_results": {"notes": ["Spin–orbit coupling doesn't change the gap in r²SCAN+U on this structure, and so is taken not to change HSE06's.", "The remaining notes are on the crystal's structure and ground state.", "The crystal's relaxation began in space group Fm-3m with 8 atoms in the primitive cell, and didn't keep that symmetry.", "The lowest calculated mixture of competing phases rests on the fitted energy of Cr, with which that metal's compounds are usually off by 0.1 eV for each of its atoms, and seldom by over 0.3. Alloys and other metal-rich compounds of Cr are left out in r²SCAN+U, and one of them might lower the mixture."]}, "run_times": {"this_property": ["Our DFT code, HSE06 single point (16 atoms, 32 k-points, spin-polarised): 23 s on 16 vCPUs (AMD EPYC)."]}}